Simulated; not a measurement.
{"formula": "TlCr2Br6", "space_group": "P-31m", "property": "plasma frequency and Fermi velocity", "method": {"name": "r²SCAN+U+rVV10 (U = 1 eV on Cr)", "program": "The DFT code and BoltzTraP2 26.3.1", "known_error": "In our tests on 28 metals, its plasma frequencies missed the measured ones by 13% in the median and were mostly too high, most of all in the magnets Fe and FeSn, at 1.7 and 2.6 times the measured."}, "notes": ["BoltzTraP2 interpolated the bands from 582 irreducible k-points. The sums over the Fermi surface are at 300 K, without spin–orbit coupling, averaged over magnetic domains. The plasma frequency is Drude's, unscreened. All electrons are taken to have one mean free path λ, which isn't calculated. Correlations that make electrons heavier are left out.", "These figures depend on the U, and this method can leave a real Mott insulator metallic.", "These are the figures of the magnetic order that is given, and can change much with that order.", "The remaining notes are on the crystal's structure and ground state.", "r²SCAN+U+rVV10 can choose the wrong magnetic order, or give one to a crystal that really has none."], "caution": "The crystal's structure or ground state is in some doubt; see the notes after the results.", "structure": {"cell": {"a": 6.692, "c": 7.103}, "sites": [["Tl", "1a", 0, 0, 0], ["Cr", "2d", "1/3", "2/3", 0.5], ["Br", "6k", 0.3701, 0, 0.2926]], "relaxed_in": "r²SCAN+U+rVV10 (U = 1 eV on Cr)", "starting_structure": "a calculated one from the Alexandria database"}, "values": {"plasma_frequency_eV": 0.51, "rms_fermi_velocity_1e5_m_per_s": 1.01, "resistivity_times_mean_free_path_1e-16_ohm_m2": 202, "lowest_plasma_frequency_eV": 0.51, "highest_plasma_frequency_eV": 0.52, "resistivity_times_mean_free_path_along_best_axis_1e-16_ohm_m2": 197, "resistivity_times_mean_free_path_along_worst_axis_1e-16_ohm_m2": 205, "spin_polarisation_of_current_percent": 100}, "ground_state": {"method": "r²SCAN+U+rVV10", "program": "dft", "energy_above_hull_meV_per_atom": 57, "magnetic_order": "ferromagnetic", "kind_of_order_is_decided_in_this_method": false}, "notes_on_the_results": {"notes": ["The plasma frequency is 0.51 eV in the ab plane and 0.52 along c, with a root mean square of 0.51.", "The resistivity times λ is 205 × 10⁻¹⁶ Ω m² in the ab plane and 197 along c, with a harmonic mean of 202.", "The mean plasma frequency is 0.51 eV for the majority spin and 0.00 eV for the minority spin, which add in squares. In these sums the two spins have 0.30 and 0.00 states per eV and atom. With one relaxation time, the current's spin polarisation is 100%, in favour of the majority spin.", "The remaining notes are on the crystal's structure and ground state.", "The magnetic order is undecided, since the lowest states are too close to rank with confidence.", "In its magnetic order, a distortion strains the crystal by up to 1.6% and shifts atoms by up to 0.07 Å, which is averaged out in the structure that is given.", "The crystal comes out as a metal with its U, which suits insulators: a U favours moments, and an order of charges or orbitals that would open a gap can be missed."]}, "run_times": {"this_property": ["r²SCAN+U+rVV10 single point with band energies, 5 runs (9 atoms, 360 k-points, spin-polarised): from 34 s (bands at 90 k-points) to 55 s (bands at 320 k-points) on 16 vCPUs (Intel Xeon), summing to 3.6 min.", "BoltzTraP2, band interpolation and Boltzmann transport, 3 runs (9 atoms, 3 bands): from 2 s (90 irreducible k-points) to 5 s (582 irreducible k-points) on 4 vCPUs (Intel Xeon), summing to 9 s.", "Together these used 59 vCPU-minutes."]}}